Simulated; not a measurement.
{"what": "The passage of one Sb atom through monolayer 1H-MoS₂ with O in place of one S of the upper face.", "series": ["Metals through monolayer 1H-MoS₂ with O in place of one S of the upper face (the metal changes)", "Sb through openings in monolayer 1H-MoS₂ (the opening changes)", "Sb through sheets with O in place of one chalcogen of the upper face (the sheet changes)"], "method": "Plane-wave PAW DFT in our DFT code, with a smooth cutoff about 540 eV, Gaussian smearing of 0.01 eV, a dipole correction and a search for lower electronic states at each minimum and top. Structures, and every value that names no other method, are from r²SCAN+rVV10 on Γ alone, at its own lattice constant. The values of HSE06+rVV10, rev-vdW-DF2, RPBE are single points at those structures, and not their own minima or saddles. HSE06's rVV10 has our DFT code's own fitted damping. RPBE has no dispersion. Each value under energies includes the change that r²SCAN+rVV10 gave on a Γ-centred 3×3 k-mesh. The periodic cell is neutral, with one guest, and the sheet free-standing, with no substrate, metal film or field. Energies are static, with no zero-point or thermal terms, and with collinear spin and no spin–orbit coupling.", "search": "The learned potential PET-MAD-S 1.6 proposed the structures: it dropped the atom on up to ten spots of each face (or of one, where they're alike) and put it at 16 random places in the sheet, all within 2.4 Å of the defect's middle, and relaxed 14 ways through, of which 3 had their minima relaxed in DFT. The minima and tops given here were then relaxed in r²SCAN+rVV10, with every atom free and the cell fixed, the tops by a climbing elastic band. The atom was also dropped into the widest channel in r²SCAN+rVV10 itself. The path is the lowest over all those hops, which may be joined through copies by symmetry. Hops that looked far lower than the highest weren't climbed. No path was tried on which the atom stays behind in place of one of the sheet's, so a lower route may exist. The landings and the path were chosen on the coarser k-mesh. In choosing the deepest minimum, one more within 0.15 eV of the lowest was also compared on the finer one.", "lab_check": "The barriers are unchecked, as we found no measured one for a metal's passage through a known opening. Against related measurements, mostly on supported sheets or bulk crystals, r²SCAN+rVV10 missed two of our marks. Taking a top under the free atom's energy plus 0.3 eV as passable, it gave 4 of 5 reported outcomes (3 of them inferred with DFT's help), but not the only one that was blocked, Au at bilayer silica. For K on graphene it gave a binding 46% (0.46 eV) stronger, and a height just over 7% lower, than those on graphite, against marks of 25% and 7%. It met our marks on 6 bond lengths in graphene's holes (1.2% off on average; 4 are EXAFS fits of N-doped carbon powders) and on adatoms' sites and magnetism (5 of 6 right, but not Co's site).", "known_errors": "The search can miss a lower path or minimum. A second one, with other random starts and twice the effort, moved 5 of 58 random cases' barriers by over 0.1 eV: one down by 0.4 eV (53%), and four up by 8 to 14%. Another learned potential led DFT to a barrier over 0.1 eV lower in 2 of 27 (by 4 to 5%), and to such a deeper minimum in 1 of 28 (by 7% of its binding). Cells about twice as large moved 10 barriers by 0.05 eV on average (1.5% of their mean, but 45% of the smallest), and their binding energies by up to 7%, though the cases that depend most on the k-mesh weren't among them. In 4 cases VASP, on the same structures, differed by up to 0.02 eV in the barrier (at most 8%) and up to 0.13 eV in the binding energy (29% of that one).", "definitions": "A minimum counts if the guest has pulled none of the sheet's atoms from its place and lies within 3.2 Å of the defect's axis, or else only where no other was found. A landing is the lowest such one that an atom dropped from that side relaxed into, which can lie within the sheet, or at which the proposed paths stopped at over 2.1 Å from the middle on that side, if the way from there has the same top. A barrier is the path's top over that landing, so it leaves out the energy to get away again afterwards. The binding energy is the free atom's and the empty sheet's, less that of the deepest minimum that counts, which needn't lie on the path. A height is over the sheet's middle plane, as that lies about the atom. The solid metal is rhombohedral Sb.", "empty_sheet": {"cell": "Mo27S53O1", "unstrained_lattice_constant_A": 3.172, "faces_are_alike": false, "widest_straight_channel_radius_to_the_nuclei_A": 1.78, "cell_moment_muB": {"r²SCAN+rVV10": 0.0, "HSE06+rVV10": 0.0, "rev-vdW-DF2": 0.0, "RPBE": 0.0}, "highest_filled_and_lowest_empty_level_from_the_upper_vacuum_eV": {"r²SCAN+rVV10": [-6.13, -4.46], "HSE06+rVV10": [-6.46, -4.34]}, "about": "This is the lowest form that was found from starts near the plain cut. One whose atoms have hopped to other sites could be lower.", "largest_move_as_the_opening_relaxed_A": 0.18}, "free_atom_moment_muB": {"r²SCAN+rVV10": 3.0, "HSE06+rVV10": 3.0, "rev-vdW-DF2": 3.0, "RPBE": 3.0}, "outcome": "In r²SCAN+rVV10 the cell's moment is 3 μB at the upper landing and 1 at the top, so the barrier assumes that the spin changes freely on the way.", "energies": {"barrier_from_above_eV": {"r²SCAN+rVV10": 6.28, "HSE06+rVV10": 5.47, "rev-vdW-DF2": 6.0, "RPBE": 6.55}, "barrier_from_below_eV": {"r²SCAN+rVV10": 6.16, "HSE06+rVV10": 5.33, "rev-vdW-DF2": 6.02, "RPBE": 6.48}, "binding_energy_eV": {"r²SCAN+rVV10": 0.39, "HSE06+rVV10": 0.42, "rev-vdW-DF2": 0.46, "RPBE": -0.11}, "top_over_the_free_atom_eV": {"r²SCAN+rVV10": 5.89, "HSE06+rVV10": 5.04, "rev-vdW-DF2": 5.53, "RPBE": 6.67}, "deepest_minimum_over_the_solid_metal_eV": {"r²SCAN+rVV10": 2.4}, "top_over_the_solid_metal_eV": {"r²SCAN+rVV10": 8.68}, "deepest_minimum_over_an_adatom_on_the_perfect_sheet_eV": {"r²SCAN+rVV10": -0.12, "HSE06+rVV10": -0.12, "rev-vdW-DF2": 0.03, "RPBE": -0.09}, "top_over_an_adatom_on_the_perfect_sheet_eV": {"r²SCAN+rVV10": 6.17, "HSE06+rVV10": 5.35, "rev-vdW-DF2": 6.03, "RPBE": 6.47}}, "agreement": {"barrier_from_above": "The 4 functionals span 1.08 eV (17% of r²SCAN+rVV10's value), and agree on the sign.", "binding_energy": "The 4 functionals span 0.57 eV (146% of r²SCAN+rVV10's value), and differ in sign.", "top_over_the_free_atom": "The 4 functionals span 1.63 eV (28% of r²SCAN+rVV10's value), and agree on the sign."}, "rates": {"about": "log₁₀ of the passages a second of an atom at the upper landing, by Arrhenius's law with an assumed, and not calculated, attempt frequency of 10¹³ per second. It leaves out getting away on the far side, and the atom's leaving by easier ways.", "at_100_C": {"r²SCAN+rVV10": -71.8, "HSE06+rVV10": -60.9, "rev-vdW-DF2": -68.0, "RPBE": -75.5, "spread_in_decades": 14.6}, "at_400_C": {"r²SCAN+rVV10": -34.0, "HSE06+rVV10": -28.0, "rev-vdW-DF2": -31.9, "RPBE": -36.0, "spread_in_decades": 8.1}}, "landing_from_above": {"height_A": 3.98, "nearest_neighbours_A": {"O": [2.89]}, "guest_hirshfeld_moment_muB": 2.56, "guest_bader_charge_e": 0.17, "largest_move_of_a_sheet_atom_A": 0.01, "cell_moment_muB": {"r²SCAN+rVV10": 3.0, "HSE06+rVV10": 3.0, "rev-vdW-DF2": 3.0, "RPBE": 3.0}, "highest_filled_and_lowest_empty_level_from_the_upper_vacuum_eV": {"r²SCAN+rVV10": [-5.44, -4.43], "HSE06+rVV10": [-5.66, -4.32]}}, "landing_from_below": {"height_A": -4.01, "nearest_neighbours_A": {"S": [2.37]}, "guest_hirshfeld_moment_muB": 0.86, "guest_bader_charge_e": 0.31, "largest_move_of_a_sheet_atom_A": 0.05, "cell_moment_muB": {"r²SCAN+rVV10": 1.0, "HSE06+rVV10": 1.0, "rev-vdW-DF2": 1.0, "RPBE": 1.0}, "highest_filled_and_lowest_empty_level_from_the_upper_vacuum_eV": {"r²SCAN+rVV10": [-5.1, -4.63], "HSE06+rVV10": [-5.26, -4.44]}}, "top_of_the_path": {"height_A": 0.95, "nearest_neighbours_A": {"S": [2.32, 2.55], "Mo": [2.55, 2.65]}, "guest_hirshfeld_moment_muB": 0.12, "guest_bader_charge_e": 0.89, "sheet_bonds_opened": ["Mo–S from 2.41 to 4.75 Å", "Mo–S from 2.40 to 3.49 Å"], "sheet_bonds_made": ["Mo–S from 3.91 to 2.50 Å", "Mo–S from 3.93 to 2.58 Å"], "largest_move_of_a_sheet_atom_A": 1.4, "cell_moment_muB": {"r²SCAN+rVV10": 1.0, "HSE06+rVV10": 1.0, "rev-vdW-DF2": 1.0, "RPBE": 1.0}, "highest_filled_and_lowest_empty_level_from_the_upper_vacuum_eV": {"r²SCAN+rVV10": [-5.06, -4.68], "HSE06+rVV10": [-5.36, -4.57]}, "energy_of_bending_the_sheet_alone_eV": 7.77}, "path": {"about": "From above to below, in r²SCAN+rVV10, without the finer mesh. Energies count from the landing from above, and the images' include the smearing's entropy.", "steps": [{"minimum_eV": 0.0, "height_A": 3.98, "nearest_neighbours_A": {"O": [2.89]}}, {"hop": "climbed", "top_eV": 6.25, "images_height_A": [3.98, 4.0, 3.39, 2.74, 2.34, 1.8, 0.95, 0.46, 0.08], "images_eV": [0.0, 0.09, 1.09, 1.2, 1.87, 4.43, 6.25, 5.9, 5.75], "images_cell_moment_muB": [3.0, 3.0, 3.0, 1.0, 1.0, 1.0, 1.0, 1.0, 1.0]}, {"minimum_eV": 5.75, "height_A": 0.08, "nearest_neighbours_A": {"S": [2.36, 2.38], "Mo": [2.47, 2.63, 2.64]}}, {"hop": "climbed", "top_eV": 6.16, "images_height_A": [0.08, -0.13, -0.29, -0.59, -1.11, -1.56, -1.77, -1.9, -1.91], "images_eV": [5.75, 5.8, 6.16, 5.93, 5.44, 3.41, 1.49, 0.74, 0.6], "images_cell_moment_muB": [1.0, 1.0, 1.0, 1.0, 1.0, 1.0, 1.0, 1.0, 1.0]}, {"minimum_eV": 0.6, "height_A": -1.91, "nearest_neighbours_A": {"S": [2.22], "Mo": [2.69, 2.74, 2.75]}}, {"hop": "not climbed, as it looked far lower than the highest"}, {"minimum_eV": 0.12, "height_A": -4.01, "nearest_neighbours_A": {"S": [2.37]}}], "crosses_this_far_from_the_axis_A": 2.4, "higher_paths_tops_eV": [6.42, 6.75]}, "structures": {"about": "Cartesian positions in Å, from r²SCAN+rVV10, of the guest and of 24 of the sheet's atoms about its way.", "cell": [[14.276, 8.242, 0.0], [-14.276, 8.242, 0.0], [0.0, 0.0, 17.0]], "empty": ["Mo 3.16 -1.82 -0.02", "Mo 1.52 0.88 -0.08", "S 3.10 0.01 1.53", "S 3.17 0.01 -1.58", "Mo -1.52 0.88 -0.08", "O 0.00 0.00 1.00", "S 0.00 0.00 -1.73", "S -1.55 2.68 1.53", "S -1.60 2.74 -1.58", "Mo 0.00 3.64 -0.02", "S 1.55 2.68 1.53", "S 1.60 2.74 -1.58", "Mo -1.57 -4.56 0.00", "S 0.00 -5.48 1.57", "S 0.00 -5.50 -1.55", "Mo -3.16 -1.82 -0.02", "S -1.54 -2.68 1.53", "S -1.57 -2.75 -1.58", "Mo 1.57 -4.56 0.00", "Mo 0.00 -1.75 -0.08", "S 1.54 -2.68 1.53", "S 1.57 -2.75 -1.58", "S -3.10 0.01 1.53", "S -3.17 0.01 -1.58"], "landing_from_above": ["Sb 0.00 -0.01 3.89", "Mo 3.15 -1.82 -0.02", "Mo 1.52 0.88 -0.09", "S 3.09 0.01 1.53", "S 3.17 0.01 -1.59", "Mo -1.52 0.88 -0.09", "O 0.00 0.00 1.00", "S 0.00 0.00 -1.74", "S -1.55 2.67 1.53", "S -1.60 2.74 -1.59", "Mo 0.00 3.64 -0.02", "S 1.55 2.67 1.53", "S 1.60 2.74 -1.59", "Mo -1.57 -4.56 0.00", "S 0.00 -5.48 1.57", "S 0.00 -5.50 -1.55", "Mo -3.15 -1.82 -0.02", "S -1.54 -2.68 1.53", "S -1.58 -2.75 -1.59", "Mo 1.57 -4.56 0.00", "Mo 0.00 -1.76 -0.09", "S 1.54 -2.68 1.53", "S 1.58 -2.75 -1.59", "S -3.09 0.01 1.53", "S -3.17 0.01 -1.59"], "landing_from_below": ["Sb 0.00 -0.07 -4.10", "Mo 3.15 -1.82 -0.02", "Mo 1.55 0.88 -0.06", "S 3.11 0.00 1.54", "S 3.17 0.02 -1.58", "Mo -1.55 0.89 -0.04", "O 0.00 0.00 0.96", "S 0.00 0.01 -1.73", "S -1.56 2.69 1.54", "S -1.60 2.73 -1.57", "Mo 0.00 3.64 -0.02", "S 1.56 2.69 1.54", "S 1.60 2.73 -1.58", "Mo -1.58 -4.57 0.00", "S 0.00 -5.48 1.56", "S 0.00 -5.50 -1.55", "Mo -3.15 -1.82 -0.02", "S -1.55 -2.69 1.53", "S -1.58 -2.76 -1.59", "Mo 1.58 -4.57 0.00", "Mo 0.00 -1.78 -0.08", "S 1.55 -2.69 1.53", "S 1.58 -2.76 -1.59", "S -3.11 0.00 1.55", "S -3.17 0.02 -1.58"], "top_of_the_path": ["Sb -0.89 -1.79 1.13", "Mo 3.50 -2.07 -0.08", "Mo 1.54 1.36 -0.21", "S 2.98 -0.05 1.35", "S 3.05 -0.09 -1.64", "Mo -1.52 1.07 -0.03", "O 0.17 0.48 1.00", "S -0.03 0.20 -1.73", "S -1.53 2.86 1.52", "S -1.63 2.81 -1.62", "Mo -0.01 3.81 -0.11", "S 1.58 2.95 1.48", "S 1.58 3.04 -1.80", "Mo -1.72 -4.75 0.28", "S 0.05 -5.56 1.68", "S -0.08 -5.44 -1.40", "Mo -3.41 -1.92 0.30", "S -2.25 -3.29 2.27", "S -1.65 -2.79 -1.09", "Mo 1.64 -4.67 0.07", "Mo 1.22 -1.07 -0.11", "S 1.88 -2.81 1.56", "S 1.72 -2.88 -1.56", "S -3.12 0.12 1.68", "S -3.15 -0.11 -1.37"]}, "run_times": ["relaxation with r²SCAN+rVV10 in our DFT code (3 atoms): 6 s on 8 vCPUs (AMD EPYC).", "starting structures, relaxed by the learned potential PET-MAD-S 1.6 (81 atoms): 47 s on 4 vCPUs (AMD EPYC).", "r²SCAN+rVV10 relaxations in our DFT code, with searches for lower electronic states, 22 runs (81 to 82 atoms): 110 to 991 s each on 16 vCPUs (AMD EPYC, Intel Xeon).", "a search for resting places and paths, by the learned potential PET-MAD-S 1.6 (82 atoms): 1,517 s on 8 vCPUs (Intel Xeon).", "r²SCAN+rVV10 climbing elastic band in our DFT code, with a search for lower electronic states at its top, 7 runs (82 atoms): 1,186 to 3,221 s each on 16 vCPUs (AMD EPYC, Intel Xeon).", "single points in our DFT code, with searches for lower electronic states, by r²SCAN+rVV10, rev-vdW-DF2, RPBE, 6 runs (1 to 82 atoms): 119 to 978 s each on 16 vCPUs (AMD EPYC, Intel Xeon 6975P-C).", "HSE06+rVV10 single point in our DFT code, started from r²SCAN+rVV10's, with searches for lower electronic states, 3 runs (82 atoms): 51 to 66 s each on one H100.", "single points in our DFT code, with searches for lower electronic states, by r²SCAN+rVV10 (81 atoms): 198 s on 16 vCPUs (AMD EPYC).", "HSE06+rVV10 single point in our DFT code, started from r²SCAN+rVV10's, with searches for lower electronic states, 2 runs (1 to 81 atoms): 12 to 45 s each on one H200.", "r²SCAN+rVV10 relaxation of the solid metal in our DFT code (2 atoms): 28 s on 8 vCPUs (AMD EPYC)."]}